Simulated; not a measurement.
{"formula": "Ba2GeF8", "space_group": "C2/m", "property": "large polarons", "method": {"name": "r²SCAN, by Fröhlich's model and Feynman's solution of it, from the band masses, the Born charges and the vibrations at Γ", "program": "dft", "known_error": "In our tests on six simple semiconductors and halides, the electrons' coupling lay within 20% of the value that follows from measurements in five (listed by Devreese, arXiv:cond-mat/0004497) and was half of it in CuCl (whose measured phonon we took from memory), and holes, edges of d or f bands and compounds of Pb, Bi or Po weren't tested."}, "notes": ["Masses are in electron masses, at the polar phonons' energy from each band edge, and α is the Fröhlich coupling. The model leaves out short-range forces, which can trap a carrier whatever its α.", "Here k is in the reciprocal vectors of the cell that is given.", "The remaining notes are on the crystal's structure and ground state.", "The gap of a halide in r²SCAN is typically 25 to 35% too narrow, by our tests."], "caution": "Some of these results are doubtful; see the notes after them.", "values": {"electron_frohlich_coupling": null, "electron_polaron_binding_meV": null, "electron_polaron_mass_m_e": null, "hole_frohlich_coupling": null, "hole_polaron_binding_meV": null, "hole_polaron_mass_m_e": null, "mean_longitudinal_polar_phonon_meV": null}, "structure": {"cell": {"a": 6.27, "b": 15.02, "c": 4.662, "beta": 130.12}, "sites": [["Ba", "4g", 0, 0.339, 0], ["Ge", "2a", 0, 0, 0], ["F", "4h", 0, 0.2421, 0.5], ["F", "4i", 0.2245, 0, 0.8837], ["F", "8j", 0.2138, 0.0869, 0.3311]], "relaxed_in": "r²SCAN", "starting_structure": "a calculated one from the Alexandria database"}, "ground_state": {"method": "r²SCAN", "program": "dft", "energy_above_hull_meV_per_atom": 19, "magnetic_order": "none"}, "notes_on_the_results": {"notes": ["A vibration at Γ is imaginary, at 33i cm⁻¹, so the crystal would distort. That vibration's kinetic energy is 92% F.", "ε∞ is 2.29. What follows is for the undistorted crystal, and leaves out any vibration that stays imaginary with the long wave's own field. By the others, 1/ε∞ − 1/ε₀, as a mean over directions, is 0.338. The longitudinal polar modes that screen most lie between 14 and 82 meV. One mean stands for them only roughly. Of all this, only ε∞ counts as a value.", "Electrons, at Γ: the conductivity mass is 0.63, and α uses ⟨√m⟩² = 0.63. Summed over the polar modes, α is 5.52, and with a mean phonon of 35 meV the length √(ħ/2mω) is 13.2 Å. The polaron is bound by 213 meV, and its mass is 3.2. The polaron's binding and mass are unsure, since so strongly coupled a carrier may well trap itself and hop, which a large polaron's model doesn't describe. None of these numbers for the electrons counts as a value, since the crystal would distort.", "Holes, at a point near k = (0.03, 1, −0.22): the conductivity mass is 6.3, and α uses ⟨√m⟩² = 10. Summed over the polar modes, α is 21.32, and with a mean phonon of 36 meV the length √(ħ/2mω) is 3.2 Å. The polaron is bound by 1840 meV, and its mass is 120000. With the band's anisotropy, the coupling is taken to add to the polaron's mass as α = 31.35 would in a round band. By direction and band, the masses run from about 2.7 to 48 or more, so one mass stands for them only roughly. The polaron's binding and mass are unsure, since so strongly coupled a carrier may well trap itself and hop, which a large polaron's model doesn't describe. None of these numbers for the holes counts as a value, since the crystal would distort, and since in r²SCAN another valley at the zone-boundary point k = (0, 0, 0.5), or a flat stretch of the band, lies within 0.05 eV of their edge, and the model leaves that out."]}, "run_times": {"this_property": ["r²SCAN DFPT Γ-point phonons, permittivity and Born charges with their ground state (11 atoms, 60 k-points, further k-points of its own for the field's response): 14 s on 16 vCPUs (Intel Xeon).", "r²SCAN single point with band energies, 4 runs (11 atoms, 60 k-points): from 8 s (bands at 5 k-points) to 19 s (bands at 105 k-points) on 4 vCPUs (Intel Xeon), summing to 48 s.", "r²SCAN single point with band energies (11 atoms, 60 k-points, bands at 196 k-points): 7 s on 16 vCPUs (Intel Xeon).", "Together these used 8.8 vCPU-minutes."]}}